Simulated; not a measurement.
{"formula": "CsCrF3", "space_group": "I4/mcm", "property": "altermagnetism and spin splitting", "method": {"name": "r²SCAN+U (U = 1 eV on Cr)", "program": "dft", "known_error": "Its classing of a given order agreed with a second analysis for all 137 antiferromagnets in our tests, so it is as sure as the calculated order and structure."}, "notes": ["In the calculated order, spins are opposed in all of the Cr–Cr pairs at 4.05 Å and in none at 4.57 Å. The real crystal's pattern can be another.", "The remaining notes are on the crystal's structure and ground state.", "In our tests on five chlorides and bromides, the gap in r²SCAN with a U was up to 1.5 eV too narrow. We have tested no fluoride, whose gap may be several eV too narrow.", "r²SCAN+U can choose the wrong magnetic order, or give one to a crystal that really has none."], "caution": "The crystal's structure or ground state is in some doubt; see the notes after the results.", "values": {"is_altermagnet": false, "largest_spin_moment_within_a_sphere_μB": 3.07, "best_other_order_less_best_altermagnet_meV_per_magnetic_atom": -20}, "structure": {"cell": {"a": 6.456, "c": 8.098}, "sites": [["Cs", "4a", 0, 0, 0.25], ["Cr", "4d", 0, 0.5, 0], ["F", "4b", 0, 0.5, 0.25], ["F", "8h", 0.215, 0.715, 0]], "relaxed_in": "r²SCAN+U (U = 1 eV on Cr)", "starting_structure": "a calculated one from the Alexandria database"}, "ground_state": {"method": "r²SCAN+U", "program": "dft", "energy_above_hull_meV_per_atom": 41, "magnetic_order": "antiferromagnetic"}, "notes_on_the_results": {"notes": ["It isn't an altermagnet, since a translation takes one spin's atoms to the other's, which makes the two spins' bands the same at every k-point. Of the orders that were searched, the best altermagnet lies 20 meV per Cr higher. That compares the best order of each sort on the structure and k-points of the search's rougher runs, and so leaves out what each gains by relaxing.", "The remaining notes are on the crystal's structure and ground state.", "The lowest calculated mixture of competing phases rests on the fitted energy of Cr, with which that metal's compounds are usually off by 0.1 eV for each of its atoms, and seldom by over 0.3. Alloys and other metal-rich compounds of Cr are left out in r²SCAN+U, and one of them might lower the mixture."]}}